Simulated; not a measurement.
{"formula": "Y2PdAu", "space_group": "Amm2", "property": "orbital make-up of the electronic states", "method": {"name": "r²SCAN, with Löwdin's projections of the states", "program": "our DFT code", "known_error": "In our tests on 61 crystals, our DFT code and VASP agreed within 0.05 eV on a centre and 1 point on a share nine times in ten, but another choice of orbitals often changes a share by 10 to 60% of itself, and typically moves a centre by 0.1 eV, or by 0.3 for an early metal's d and 0.7 for a metal's p."}, "notes": ["Our DFT code projects the states on free atoms' orbitals, made orthogonal by Löwdin's method, and our own script averages over energy, so counts and shares are approximate.", "A shell's centre is the mean energy of the middle 80% of its filled states, over all its element's atoms, and its marks are the means around their 10% and 90% points. Its count includes its share of the bonds, so a formally empty shell has one too.", "Energies are from the Fermi level, and states are counted down to −12 eV, or −17 for Y 4d. A shell may have gaps between its marks, so its centre is a mean and needn't be a level. Weight in a distant band can pull a mark far out, and the centre too.", "Densities of states are of both spins, and are converged to about 5%, except beside narrow peaks and in dips. Those at the Fermi level are averaged over about 0.1 eV, so beside a steep edge they take in its tail.", "The rest of the states lies in shells that aren't named, such as most elements' outer s, or in no orbital, as between the atoms. Most metals' empty p shells aren't projected on, so their neighbours' counts and shares take in part of that weight.", "The d shell of Y is wide enough to take in part of the neighbours' states, so its weight in the filled states and at the Fermi level can be too high.", "These states are calculated without spin–orbit coupling, which would split Au 5d."], "values": {"filled_shells": {"Y 4d": {"electrons_per_atom": 2.0, "centre_eV": -2.3, "lower_mark_eV": -5.5, "upper_mark_eV": -0.3}, "Pd 4d": {"electrons_per_atom": 9.3, "centre_eV": -3.27, "lower_mark_eV": -4.3, "upper_mark_eV": -2.6}, "Au 5d": {"electrons_per_atom": 9.5, "centre_eV": -5.4, "lower_mark_eV": -5.7, "upper_mark_eV": -4.3}}, "states_at_the_fermi_level_per_eV_per_atom": 0.56, "mean_states_per_eV_per_atom_in_ranges_from_the_fermi_level": {"−1.5 to 0 eV": 0.47, "−0.3 to 0 eV": 0.58, "0 to 0.3 eV": 0.67, "0 to 1.5 eV": 0.81}, "shares_at_the_fermi_level_percent": {"Y 4d": 66, "Pd 4d": 3, "Au 5d": 2, "the rest": 28}, "states_at_the_fermi_level_per_eV_per_atom_of_its_element": {"Y 4d": 0.74, "Pd 4d": 0.078, "Au 5d": 0.047}}, "structure": {"cell": {"a": 4.624, "b": 3.767, "c": 10.613}, "sites": [["Y", "2a", 0, 0, 0], ["Y", "2b", 0.5, 0, 0.2756], ["Pd", "2a", 0, 0, 0.7244], ["Au", "2b", 0.5, 0, 0.554]], "relaxed_in": "r²SCAN", "starting_structure": "a calculated one from the Open Quantum Materials Database"}, "ground_state": {"method": "r²SCAN", "program": "our DFT code", "energy_above_hull_meV_per_atom": 0, "magnetic_order": "none"}, "notes_on_the_results": {"notes": ["Within 1.5 eV of the Fermi level the density of states, per eV and atom and averaged over about 0.1 eV, is highest (1.05) at the upper end of that range. Within 1.5 eV of the Fermi level it is lowest (0.13) at the lower end of that range."]}, "run_times": {"this_property": ["Our DFT code, r²SCAN single point with density of states (4 atoms, 800 k-points, 5,054-point k-mesh for the density of states): 25 s on 16 vCPUs (AMD EPYC)."]}}